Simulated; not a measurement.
{"film": "amorphous In–Zn oxide (In:Zn = 1:2)", "defect": "one H in an oxygen vacancy", "series": "Single H atoms in oxygen vacancies in amorphous In–Zn oxide (In:Zn = 1:2), from site to site", "method": "Plane-wave PAW DFT in our DFT code, at the one k-point (¼, ¼, ¼) and at the film's own fixed lattice. r²SCAN found the structures, with the middle of a smooth cutoff at 330 eV in the searches and then at 540 eV. HSE06, DD-PBE0 and HISS are single points at those structures, at 510 eV. DD-PBE0 has 1/ε∞ = 0.249 of exact exchange, by the film's calculated ε∞, and HISS is a double range-separated hybrid. An even number of electrons was relaxed without spin, and then tested for a lower magnetic state in r²SCAN, but in the hybrids only at saddles with a narrow gap. \"HSE06, relaxed\" is no single point, but has each structure converged again in HSE06. At each charge DFT relaxed starting structures about the site, and for a full shell that stayed there a learned potential proposed more. The lowest form at the site was taken, which needn't be the lowest in the cell. Where hops were searched, it then settled, step by step, into any lower minimum that it reaches with its electrons kept, either over less than 0.2 eV or, if that minimum is no hop away, by a way no higher than its lowest hop. Values are for the settled form unless they say otherwise. Only forms with the H on metal were searched, and a hydroxyl beside trapped electrons may lie lower. Further electrons count as the defect's if a metal within 4.2 Å of the H has a good share of them, so their trap may be a new bond beside it. Some starts at −1 moved metals or an O by 1 to 3 Å to make room for one, and how fast such a form arises is unknown. The learned potential followed up only the first round of those starts, and only where that gave a new or lower form. A formation energy has the Fermi level at the conduction edge, counts O from ½O₂ and H from ½H₂ at rest, and has Kumagai and Oba's correction for a charge's images. A level (q/q′) is the Fermi level at which those charges tie. Levels are counted from the same method's conduction edge in the perfect cell, with its atoms at rest, so a negative one is in the gap and a positive one in the band. That edge is at Γ, from a 2×2×2 mesh. Electrons that spread over more than a quarter of the atoms are the band's, and give no value. Atoms' shares and charges, lengths and harmonic wavenumbers are r²SCAN's. A free energy adds the ideal gas and three modes for each atom that comes or goes, and no other change in the film's vibrations or edges. To see whether the glass itself had relaxed, each full shell's form was undone, with any missing O put back in the best of up to 25 holes. A form one hop away wasn't, and may include such a gain. It's the end of one of the lowest few hops, and others may end lower. In, Ga and Zn count as bonded to O within 2.65, 2.35 and 2.5 Å, and to H within 2.45, 2.2 and 2.25. A bond to O is broken or made if it passes that by 0.15 Å on both sides. Coordinates are in Å from the O, the vacant site, the H or the middle of two H.", "film's_making": "The film is modelled by 7 cubic, periodic and stoichiometric cells of 156 atoms, with no surface and no hydrogen of their own. A learned potential cooled each from a melt, at 10 K/ps from 1,900 to 700 K, at no pressure. 1 more of this film's cells was dropped for beginning to crystallise. r²SCAN relaxed the cells to zero pressure, though a cube keeps a shear stress of about 1 GPa, and aged them: it put a vacancy (neutral, and +2) or a proton at each O, or a hydride beside each metal atom, relaxed, undid that and relaxed again, and kept any form that was over 0.04 eV lower with no O–O or metal–metal bond. A wider search can still find lower ones. A sputtered or ALD film isn't made so, and its structure may differ.", "known_errors": "At 34 sites r²SCAN's search was repeated with twice the effort and another seed. Of their 60 forms, 49 kept their energy within 0.05 eV. Seven came out lower, by up to 0.4 eV (about 30% of r²SCAN's gap), and four higher, by up to 0.75. Forms in five compositions were relaxed again in cells eight times as large, in r²SCAN at the lower cutoff and with no new search. Some bare vacancies then gave their electrons to the band, and fell by 0.4 to 1.5 eV (30% of r²SCAN's gap or more), so the small cell can hold forms that a film wouldn't. They were all three neutral ones whose filled level lay within 0.3 eV of the conduction edge, three of 13 from there to 0.7, and seven of nine at +1 within 0.6, but none of 13 deeper forms. With electrons kept at the defect, 39 levels moved by 0.05 eV (root mean square; 4% of that gap), and 81 formation energies by 0.06, but 20 others, in which more than five atoms move over 0.5 Å, by 0.18 (15%). At the same structures, 16 r²SCAN levels differed in VASP by 0.04 eV, and 40 formation energies by 0.07 (root mean squares; 3 and 5% of the gap). From each method's conduction edge, 29 levels lay on average 0.57 eV higher in r²SCAN than in the RPA with G₀W₀'s edge, and 0.40 higher in HSE06 (19 and 14% of G₀W₀'s gap). DD-PBE0's and HISS's differed from the RPA's by 2 and 5% of it (root mean squares), though their gaps are 17% wider. Those tests were made before starts that rearrange the film were added at −1. With about twice the starts, that form's energy then stayed within 0.05 eV at 11 of 16 sites, fell at two, by up to 0.7 eV (about half of r²SCAN's gap), and rose at three, by up to 0.5. In cells eight times as large, 20 forms with two electrons trapped beside one H were relaxed again too. Five of the nine whose filled level lay over r²SCAN's conduction edge or within 0.3 eV of it gave them to the band, but none of 11 deeper ones. With their electrons kept, their levels moved by 0.05 eV (root mean square; 3% of r²SCAN's gap). ", "lab_check": "We found no measured thermodynamic level or formation energy of this defect in an amorphous film, so those and their trends with composition are unchecked. In crystalline ZnO, r²SCAN makes H on an O site a shallow donor, as is observed. Five of hydrogen's harmonic wavenumbers in crystalline ZnO and In₂O₃ were 5.3% from measured ones in r²SCAN (root mean square, with the stretches' anharmonicity taken out), which just misses our bar of 5%. This defect's two were 8% low and 5% high. HSE06's gap of amorphous InGaZnO₄ is 21% under measured ones, and DD-PBE0's and HISS's are 8 to 9% over.", "cell": {"atoms": "In24 Zn48 O84", "side_Å": 12.61, "film's_density_g/cm³": 6.17}, "site": "cell 6, site 117 (In2Zn2), an O that was chosen at random, apart from its cell's others", "that_O_in_the_perfect_film": {"its_metals_(and_how_many_O_each_has)": "Zn at 1.99 Å (4 O), Zn at 2.00 Å (4 O), In at 2.11 Å (6 O), In at 2.29 Å (6 O)", "Bader_charge_e": -1.29, "electron's_potential_energy_over_the_mean_at_O_eV": -0.13, "atoms_within_3.5_Å_xyz": "O 0.00 0.00 0.00; Zn -1.96 0.28 0.13; Zn 0.36 1.35 -1.44; In 0.98 0.69 1.74; In 0.48 -2.24 0.07; O 1.51 -1.53 1.90; O 0.12 -1.99 -2.13; Zn -1.41 -0.91 -2.46; O -2.62 -1.29 -0.89; O 2.54 1.67 0.52; O -0.95 0.95 -2.80; O -1.06 -2.58 1.56; O -0.02 2.66 1.82; O -2.44 2.05 -0.56; O -2.65 -0.38 1.84; O 0.20 3.22 -0.89; O 1.99 0.99 -2.51"}, "cell's_gap_eV": {"r²SCAN": 1.11, "HSE06": 2.24, "DD-PBE0": 2.92, "HISS": 3.13, "HSE06, relaxed": 2.27}, "calculated_static_permittivity_in_the_correction": 14.1, "charges": [{"charge": "+1", "starting_structures": "28", "hydrogen_is": "H on metal", "hydrogen": [{"nearest_O_Å": 2.631, "its_metals": "Zn at 1.69 Å (3 O), In at 2.08 Å (5 O), Zn at 2.16 Å (4 O)", "Bader_charge_e": -0.5}], "from_the_chosen_site_Å": 0.34, "film's_change": {"furthest_move": "O by 0.72 Å", "move_over_0.5_Å": "1 O and 1 Zn", "bonds_broken": "1 Zn–O", "bonds_made": "2 Zn–O"}, "atoms_within_3.5_Å_xyz": "H 0.00 0.00 0.00; Zn -1.68 0.13 0.03; In 1.20 0.56 1.60; Zn 0.76 1.28 -1.57; O 2.27 1.34 -0.06; In 0.81 -2.63 -0.04; O 1.73 -1.57 1.61; O -2.35 -1.44 -0.97; O -2.35 -0.57 1.73; Zn -1.14 -1.06 -2.54; O -2.24 1.87 -0.64; O -0.64 0.79 -2.81; O 0.19 2.49 1.70; O 0.38 -2.14 -2.14; O -0.77 -2.79 1.42; O 0.31 3.12 -1.04; O 0.12 0.33 3.48", "H's_wavenumbers_cm⁻¹": [1403, 762, 643], "formation_energy_eV": {"r²SCAN": 3.02, "HSE06": 3.0, "DD-PBE0": 3.3, "HISS": 3.5, "HSE06, relaxed": 3.01}, "of_which_the_images'_correction_in_r²SCAN_eV": 0.09, "to_add_for_a_free_energy_eV": {"for its O, against 0.2 bar of O₂": {"100 °C": -0.39}, "for its H, against 0.05 bar of H₂": {"100 °C": 0.29}, "note": "Those two gases can't be in equilibrium together. In H₂, water sets a far lower potential for O, which wasn't calculated."}}, {"charge": "0", "starting_structures": "5, of which 5 gave electrons to the conduction band", "no_form": "r²SCAN found none here, and the hybrids weren't tried."}, {"charge": "−1", "starting_structures": "82, of which 66 gave electrons to the conduction band, 2 trapped their charge elsewhere in the film and 4 went to another place or bonding", "hydrogen_is": "H on metal", "hydrogen": [{"nearest_O_Å": 2.655, "its_metals": "Zn at 1.66 Å (3 O), In at 2.06 Å (5 O)", "Bader_charge_e": -0.5}], "trapped_electrons": {"of_the_highest_filled_level": "In with 3 O has 23% (and gains 0.75 e), In with 5 O has 8% (and gains 0.21 e)", "closest_of_those_metals": "In–In at 3.10 Å, against 4.70 in the perfect film"}, "from_the_chosen_site_Å": 0.36, "film's_change": {"furthest_move": "In by 1.45 Å", "move_over_0.5_Å": "1 In, 1 Zn and 2 O", "bonds_broken": "2 In–O and 1 Zn–O", "bonds_made": "3 Zn–O"}, "atoms_within_3.5_Å_xyz": "H 0.00 0.00 0.00; Zn -1.63 0.32 -0.07; In 1.15 0.74 1.53; In 0.80 -2.45 -0.15; Zn 0.95 1.61 -1.80; O 2.13 1.58 -0.12; O 1.74 -1.45 1.57; O -2.35 -1.22 -1.09; O -2.34 -0.40 1.62; Zn -1.12 -0.83 -2.63; O -0.78 -2.64 1.29; O 0.35 -2.00 -2.29; O 0.09 2.62 1.64; O -2.20 2.04 -0.76; O -0.54 1.00 -2.91; O 0.11 0.48 3.43; In -1.09 -1.18 3.10", "H's_wavenumbers_cm⁻¹": [1462, 781, 641], "trapped_electrons'_Kohn–Sham_level_eV": {"r²SCAN": 0.25, "HSE06": -0.2, "DD-PBE0": -0.82, "HISS": -0.57, "HSE06, relaxed": -0.43}, "formation_energy_eV": {"r²SCAN": 4.99, "HSE06": 4.61, "DD-PBE0": 4.33, "HISS": 4.66, "HSE06, relaxed": 4.55}, "of_which_the_images'_correction_in_r²SCAN_eV": 0.07, "to_add_for_a_free_energy_eV": {"for its O, against 0.2 bar of O₂": {"100 °C": -0.39}, "for its H, against 0.05 bar of H₂": {"100 °C": 0.29}, "note": "Those two gases can't be in equilibrium together. In H₂, water sets a far lower potential for O, which wasn't calculated."}}], "level_(+1/−1)_from_the_conduction_edge_eV": {"r²SCAN": 0.99, "HSE06": 0.81, "DD-PBE0": 0.51, "HISS": 0.58, "HSE06, relaxed": 0.77}, "stable_charge_at_the_conduction_edge,_before_any_hop": {"r²SCAN": "+1", "HSE06": "+1", "DD-PBE0": "+1", "HISS": "+1", "HSE06, relaxed": "+1"}, "those_methods_agree_on_it": true, "formation_energy_of_this_site's_vacancy_with_no_H,_before_any_settling_elsewhere,_by_charge_eV": {"+2": {"r²SCAN": 3.06, "HSE06": 3.33, "DD-PBE0": 3.96, "HISS": 4.37, "HSE06, relaxed": 3.37}, "0": {"r²SCAN": 3.84, "HSE06": 3.55, "DD-PBE0": 3.56, "HISS": 3.95, "HSE06, relaxed": 3.54}}, "energy_of_filling_it_from_H₂,_for_each_H,_with_electrons_at_the_conduction_edge_eV": {"from charge 0 to +1": {"r²SCAN": -0.82, "HSE06": -0.55, "DD-PBE0": -0.26, "HISS": -0.45, "HSE06, relaxed": -0.54}, "from charge +2 to +1": {"r²SCAN": -0.05, "HSE06": -0.34, "DD-PBE0": -0.65, "HISS": -0.87, "HSE06, relaxed": -0.37}}, "notes": ["At charge −1, in r²SCAN and HSE06, the highest filled level lies over the conduction edge or within 0.3 eV of it, so in a larger cell the band may take its electrons.", "At charge −1, a start whose charge was trapped further off, and so doesn't count as this defect's, lay 0.1 eV lower in the search.", "At charge −1, a start in which the vacancy or its H went to another place or bonding lay 0.7 eV lower in the search.", "At charge −1, the film doesn't go back once the defect is undone, but in r²SCAN stays 0.05 eV over where it began."], "note_on_the_runs": "A run of rough relaxations has up to four, with the time of all and the steps of the longest.", "run_times": ["rough r²SCAN relaxations of a search, in our DFT code, 13 runs (156 atoms): 41 to 231 s each on 8 vCPUs (AMD EPYC).", "relaxations with a learned potential, and not DFT, 2 runs (156 atoms): 4 to 7 s each on one shared H100.", "rough r²SCAN relaxations of a search, in our DFT code, 31 runs (156 atoms): 70 to 1,600 s each on 4 vCPUs (AMD EPYC, Intel Xeon).", "r²SCAN relaxation and single point, in our DFT code, 4 runs (156 atoms): 131 to 241 s each on 8 vCPUs (AMD EPYC, Intel Xeon).", "single points in HSE06, DD-PBE0, HISS, with the search for lower states, in our DFT code, 2 runs (156 atoms): 535 to 763 s each on 16 vCPUs (AMD EPYC).", "HSE06 relaxation and single point, in our DFT code, 2 runs (156 atoms): 454 to 1,746 s each on 16 vCPUs (Intel Xeon).", "r²SCAN force constants by finite differences, in our DFT code, 3 runs (156 atoms): 148 to 633 s each on 8 vCPUs (AMD EPYC, Intel Xeon).", "the molecule O₂ in each method, in our DFT code (2 atoms): 65 s on one H200.", "the molecule H₂ in each method, in our DFT code (2 atoms): 80 s on one H200.", "r²SCAN relaxation and single point, in our DFT code (156 atoms): 10 s on one H200.", "single points in HSE06, DD-PBE0, HISS, with the search for lower states, in our DFT code (156 atoms): 33 s on one H200.", "HSE06 relaxation and single point, in our DFT code (156 atoms): 28 s on one H200.", "single points in r²SCAN, HSE06, DD-PBE0, HISS, with the search for lower states, in our DFT code (156 atoms): 98 s on one H200.", "single points in HSE06, with the search for lower states, in our DFT code (156 atoms): 31 s on one H200."]}